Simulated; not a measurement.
{"formula": "MnAu5Al2", "space_group": "Pbam", "property": "relaxed structure and formation energy", "method": {"name": "r²SCAN", "program": "our DFT code", "known_error": "On magnetic metals in our tests, it missed measured formation enthalpies by 0.08 eV per atom and volumes by 2% on average. Its competing phases and elements may have used any of our builds. Put on one zero, their energies agreed within 0.13 meV per atom in nine of ten, but about one magnetic run in fifty ended in another state."}, "notes": ["A learned potential took the relaxation's first steps, and DFT finished it. No distortion of lower symmetry was looked for, except any that an order of spins or orbitals brings, so the crystal may be unstable against one.", "The values with spin–orbit coupling rest on a further run, with no atom moved and the spins started along c. All the others leave it out. In our tests on six compounds, our DFT code and VASP differed by 0.01 eV per atom on average in the coupling's effect on the formation energy.", "The hull is built from a list of measured and predicted phases of these elements, in the same method. Most of those were relaxed by a learned potential and then loosely by DFT, which in a few left the potential's cell as it was.", "In our tests the cohesive energies of 22 transition metals missed by 0.4 eV per atom on average, and a compound carries its elements' errors in proportion.", "The states at the Fermi level are averaged over about 0.1 eV.", "A label such as Au1 counts that element's sites, in the structure's order.", "The formation energy is relative to antiferromagnetic δ-Mn (lower in r²SCAN than its usual form), fcc Au and fcc Al.", "Our list of phases has no other structure of this formula, so none was compared.", "r²SCAN can give a metal moments that are too large, or that the real one lacks, and can choose the wrong order."], "caution": "Some of these results are doubtful; see the notes after them.", "structure": {"cell": {"a": 5.561, "b": 10.958, "c": 4.349}, "sites": [["Mn", "2a", 0, 0, 0], ["Au", "2c", 0, 0.5, 0], ["Au", "4g", 0.1347, 0.2351, 0], ["Au", "4h", 0.1894, 0.8888, 0.5], ["Al", "4h", 0.1805, 0.6292, 0.5]], "relaxed_in": "r²SCAN", "before_relaxation": {"source": "a calculated one from the Alexandria database", "space_group": "Pbam", "cell": {"a": 5.619, "b": 11.145, "c": 4.325}, "sites": [["Mn", "2a", 0, 0, 0], ["Au", "2c", 0, 0.5, 0], ["Au", "4g", 0.1132, 0.2349, 0], ["Au", "4h", 0.1972, 0.8868, 0.5], ["Al", "4h", 0.1931, 0.627, 0.5]]}}, "values": {"formation_energy_eV_per_atom": -0.275, "energy_above_hull_meV_per_atom": 66, "cohesive_energy_eV_per_atom": 3.72, "band_gap_eV": 0.0, "states_at_fermi_level_per_eV_per_atom": 0.23, "unenhanced_sommerfeld_coefficient_mJ_per_K2_per_mol_of_atoms": 0.53, "density_g_per_cm3": 13.71, "volume_Å3_per_atom": 16.56, "magnetic_order": "antiferromagnetic", "kind_of_order_is_decided_in_this_method": true, "net_moment_μB_per_formula_unit": 0.0, "formation_energy_with_spin_orbit_eV_per_atom": -0.29, "band_gap_with_spin_orbit_eV": 0.0, "states_at_fermi_level_with_spin_orbit_per_eV_per_atom": 0.23, "dimensions_of_bonding": 3, "is_polar": false, "nearest_neighbours_Å": {"Au–Al": 2.67, "Mn–Au": 2.68}, "neighbours": {"Mn": "8 Au (2 at 2.68, 4 at 2.71 and 2 at 2.78 Å) and 4 Al at 3.14 Å", "Au1": "2 Mn at 2.78 Å, 4 Al at 2.78 Å and 6 Au (2 at 3.00 and 4 at 3.03 Å)", "Au2": "4 Al (2 at 2.67 and 2 at 3.16 Å), 1 Mn at 2.68 Å and 7 Au at 2.80 to 3.13 Å", "Au3": "2 Mn at 2.71 Å, 4 Al at 2.73 to 2.85 Å and 7 Au at 2.92 to 3.22 Å", "Al": "10 Au at 2.67 to 3.16 Å and 2 Mn at 3.14 Å"}, "shortest_distances_of_other_pairs_Å": {"Al–Al": 3.47}, "lowest_mixture_of_other_formulas": [{"formula": "Au7Al4", "space_group": "P2_1/m", "share_of_atoms": 0.688, "formation_energy_eV_per_atom": -0.349, "structure_is_from": "our own calculations"}, {"formula": "Mn2Au3", "space_group": "I4/mmm", "share_of_atoms": 0.312, "formation_energy_eV_per_atom": -0.326, "structure_is_from": "Alexandria"}], "energy_above_that_mixture_meV_per_atom": 66}, "notes_on_the_results": {"notes": ["In its magnetic order, a distortion shifts atoms by up to 0.02 Å, which is averaged out in the structure that is given.", "Its electrons could fill whole bands, but these overlap the next by at least 1.77 eV."]}, "run_times": {"relaxation_and_ground_state": ["The learned potential PET-OMat, first guess at the structure, which DFT may not use (16 atoms): 10 s on 4 vCPUs (AMD EPYC).", "Our DFT code, r²SCAN single point (16 atoms, 32 k-points, spin-polarised): 31 s on 4 vCPUs (Intel Xeon).", "Our DFT code, r²SCAN single point, 14 runs (spin-polarised): from 7 s (16 atoms, 140 k-points, light settings) to 97 s (32 atoms, 72 k-points, light settings) on 16 vCPUs, summing to 10 min.", "Our DFT code, r²SCAN relaxation, 6 runs (spin-polarised): from 34 s (16 atoms, 168 k-points, 5 steps) to 4.7 min (32 atoms, 192 k-points, 5 steps) on 16 vCPUs, summing to 11 min.", "Our DFT code, r²SCAN single point with band energies (32 atoms, 192 k-points, bands at 111 k-points, spin-polarised): 2.7 min on 16 vCPUs (AMD EPYC).", "Our DFT code, r²SCAN single point with density of states (32 atoms, 63 k-points, 504-point k-mesh for the density of states, spin-polarised): 2.3 min on 16 vCPUs (Intel Xeon).", "Our DFT code, r²SCAN+SOC single point with density of states (32 atoms, 63 k-points, 504-point k-mesh for the density of states): 7.2 min on 16 vCPUs (Intel Xeon).", "Together these used 8.9 vCPU-hours."]}}